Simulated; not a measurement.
{"step": "Rh(EtCp)* → Rh* + (EtCp)*", "abbreviations": {"EtCp": "ethylcyclopentadienyl, C7H9"}, "face": "Rh(100)", "about": "Part of a network of reactions for the thermal atomic layer deposition of Rh on itself. The slab was cut from the crystal at rev-vdW-DF2's lattice (a = 3.811 Å), and is 7.6 Å thick, with its lowest 60% of atoms held. In rev-vdW-DF2 its surface energy is 14% above that of the lowest face that was tried, (111). In rev-vdW-DF2's tests of this slab with Cl, CO and an adatom, a finer k-mesh than the energies' moved an energy of adsorption by up to 0.01 eV (0.6%), a wider cell (where the site was the same) by 0.007 eV (0.4%), and more held layers by 0.02 eV (1.1%), where the percentages are of those energies' mean size.", "method": "Plane-wave PAW DFT in our DFT code. rev-vdW-DF2 made the structures and vibrations, from starts that learned potentials proposed, and r²SCAN+rVV10, optB88-vdW and RPBE are single points on those structures. optB88-vdW is close kin to rev-vdW-DF2, so their agreement shows little, and RPBE has no dispersion, so it binds large fragments too weakly. A star marks what is adsorbed. Each fragment is alone in its cell on a clean face, where a film that grows is crowded and rough. Energies are electronic, with no zero-point energy unless they say so. The slab is Rh80, with its lowest 48 atoms held, in a cell of 1.16 nm² by 25 Å, with a dipole correction. Its k-mesh is 2×2 shifted for structures and 3×3 for energies, which are extrapolated from a Gaussian smearing of 0.2 eV. Each energy had a search for lower electronic states. rev-vdW-DF2's also tested for a magnet, and the other methods have spin only where it found one. Wavenumbers are with the slab held still, so by the reduced mass the stretch of a bond to one of its atoms is too low, by up to about half where that atom is much the lighter. Reactants and products are each at their lowest found, and apart, from runs that aren't among those timed here. Atoms count as bonded within 1.22 times the sum of their covalent radii plus 0.1 Å, and hollows of different stacking aren't told apart.", "search": "The learned potential PET-MAD began 64 scans, and refined the lowest. Another learned potential climbed from 32 copies of the lowest tops. DFT tried 3 of the lowest paths, and a lower one may exist. Moves between sites and conformers are taken to be faster than the step. One calculator jumped between all these structures, which is the likely cause of any warning on its trajectory's energy.", "known_errors": ["Against 15 barriers of small molecules on Ru, Rh, Ir and NiAl, derived from measurements (three are those of functionals that match molecular beams, one of them RPBE), the mean absolute error was 0.41 eV (46% of the mean size) in rev-vdW-DF2, 0.50 (55%) in r²SCAN+rVV10, 0.35 (39%) in optB88-vdW and 0.16 (18%) in RPBE. On average rev-vdW-DF2 put the 7 from the gas 0.56 eV (77%) too low, the 5 splittings on the surface 0.29 eV (31%) too low and the 3 recombinations 0.28 eV (22%) too high. In rev-vdW-DF2, 29 differences between them of over 0.2 eV (0.87 on average) were 58% off, and 86% had the right sign. So rev-vdW-DF2 missed our pass mark (0.2 eV and 25%, with differences under 50% off and 85% right in sign). RPBE met it. Trends between faces are barely tested. No measured case had a halogen, a precursor or a large ligand, or was on Mo or a silicide.", "In all 26 whole reactions that were checked against tabulated enthalpies (of metal halides, carbonyls and RuO₄), all four methods put the way from the gaseous precursor to the film too far uphill, by a mean 1.6 to 1.9 eV a molecule (47% to 57% of the mean size). Their spread doesn't show this error, and how it's shared among the steps is unknown.", "A random 162 steps were searched again on PET-MAD alone, about three times as hard and from another seed. In rev-vdW-DF2 its top was over 0.1 eV lower (about 14% of a typical barrier) in 24, and that much higher in 11. Only 10 of the lower ones were converged saddles that lead to the products, and those were at most 0.5 eV lower.", "As a test of the program alone, VASP made r²SCAN+rVV10 single points on the same structures for 1099 steps of smaller fragments without spin. Its barriers differed from our DFT code's by a mean 0.004 eV (0.6% of their mean size), and by at most 0.03."], "outcome": "The top is a saddle that was converged on DFT's forces, with a negative curvature along its mode. DFT relaxations from its two sides gave the structures before and after it. Those could stop at 0.05 eV/Å, so either may be a shelf and no true minimum. It's the highest point of a path of several stages, not all of which DFT followed.", "top_above_the_reactants_eV": {"r²SCAN+rVV10": 0.95, "optB88-vdW": 1.07, "RPBE": 1.72}, "reaction_energy_eV": {"rev-vdW-DF2": -0.3, "r²SCAN+rVV10": -0.36, "optB88-vdW": -0.24, "RPBE": 0.2, "range": "0.56 eV, 204% of their mean size (0.12 eV without RPBE)", "signs": "differ, but only by RPBE's"}, "rates": {"about": "By transition-state theory, at kT/h over the highest in free energy of the top and the two sides, with no tunnelling, diffusion or count of equivalent paths. Where two fragments meet, a constant is per site, and is to be multiplied by both coverages. The adsorbate's atoms vibrate harmonically on a rigid slab, with imaginary modes and those under 50 cm⁻¹ raised to that, which understates the entropy of what is loosely bound.", "°C": [200, 300, 400], "forward": {"rev-vdW-DF2_zero_point_change_to_the_top_eV": -0.13, "rev-vdW-DF2_prefactor_over_the_top_at_300_°C_per_s": "7.9e+11", "log10_rate_constant_per_s": {"rev-vdW-DF2": [2.5, 4.1, 5.3], "r²SCAN+rVV10": [3.1, 4.7, 5.8], "optB88-vdW": [1.8, 3.6, 4.9], "RPBE": [-5.1, -2.1, 0.0], "range": [8.2, 6.8, 5.8], "range_without_RPBE": [1.3, 1.1, 0.9]}}, "backward": {"rev-vdW-DF2_zero_point_change_to_the_top_eV": -0.07, "rev-vdW-DF2_prefactor_over_the_top_at_300_°C_per_s": "1.6e+12", "log10_rate_constant_per_s": {"rev-vdW-DF2": [-1.0, 1.3, 2.9], "r²SCAN+rVV10": [-1.1, 1.3, 2.9], "optB88-vdW": [-1.0, 1.3, 2.9], "RPBE": [-3.3, -0.6, 1.3], "range": [2.3, 1.9, 1.6], "range_without_RPBE": [0.1, 0.0, 0.0]}}}, "in_rev-vdW-DF2": {"apart": {"Rh(EtCp)*": "Rh to 4 Rh", "Rh*": "Rh to 4 Rh", "(EtCp)*": "C to 1 Rh (×5)"}, "along_the_path": {"before": {"eV_against_the_top_on_the_structures_mesh": -0.83, "parting_Rh1–C10_Å": 2.02, "bonded": "Rh to 4 Rh; C to 1 Rh (×4)"}, "top": {"eV_against_the_top_on_the_structures_mesh": 0.0, "parting_Rh1–C10_Å": 2.58, "bonded": "Rh to 2 Rh; C to 1 Rh (×5)"}, "after": {"eV_against_the_top_on_the_structures_mesh": -1.25, "parting_Rh1–C10_Å": 4.24, "bonded": "Rh to 4 Rh; C to 1 Rh (×4); C to 2 Rh"}}, "at_the_top": {"bonds_to_the_slab_Å": {"Rh1–Rh(s)": [2.37, 2.38], "C9–Rh(s)": [2.15], "C10–Rh(s)": [2.34], "C12–Rh(s)": [2.17], "C14–Rh(s)": [2.13], "C16–Rh(s)": [2.14]}, "own_bonds_Å": {"C2–C6": 1.52, "C6–C9": 1.52, "C9–C10": 1.48, "C10–C12": 1.45, "C12–C14": 1.47, "C9–C16": 1.49, "C14–C16": 1.48}, "bader_charge_e": -0.22, "bader_charges_e": {"Rh1": 0.03, "C2": 0.02, "C6": 0.06, "C9": -0.06, "C10": -0.14, "C12": -0.09, "C14": -0.09, "C16": -0.1}, "work_function_eV": {"clean": 5.37, "with_it": 4.33}, "d_band_centre_of_the_bonded_atoms_when_clean_eV": -1.7, "largest_move_of_a_slab_atom_Å": 0.17, "wavenumbers_cm-1": "110i 58 69 90 104 131 168 174 207 248 281 363 369 411 525 576 646 728 742 754 774 784 861 879 923 949 976 999 1021 1031 1091 1142 1204 1242 1252 1286 1296 1313 1340 1379 1410 1421 2671 2725 2864 2919 2962 2993 3010 3015 3075", "structure_Å": "Rh1 0.00 0.00 1.83; C2 -3.52 -3.39 3.04; H3 -4.06 -3.08 2.12; H4 -4.15 -3.08 3.89; H5 -3.47 -4.49 3.03; C6 -2.14 -2.74 3.12; H7 -1.73 -2.92 4.14; H8 -2.24 -1.65 3.02; C9 -1.08 -3.23 2.15; C10 0.22 -2.54 2.20; H11 0.35 -1.68 2.91; C12 1.30 -3.52 2.12; H13 2.28 -3.36 2.56; C14 0.69 -4.86 2.03; H15 1.14 -5.70 2.57; C16 -0.78 -4.69 2.03; H17 -1.39 -5.40 2.60; Rh(s) -1.53 0.06 0.01; Rh(s) 1.50 0.07 -0.01; Rh(s) -1.40 -2.65 0.10; Rh(s) 1.36 -2.61 0.15; Rh(s) 1.32 -5.33 0.05; Rh(s) -1.36 -5.32 0.06"}}, "run_times": ["a search for a fragment's poses with the learned potential PET-MAD (97 atoms): 887 s on 16 vCPUs (Intel Xeon).", "a search for a step's saddles with the learned potential PET-MAD (97 atoms): 6,502 s on 16 vCPUs (Intel Xeon).", "rev-vdW-DF2 search for a saddle and its ends in our DFT code, with the learned potential PET-MAD choosing the steps (97 atoms): 5,598 s on 16 vCPUs (Intel Xeon).", "rev-vdW-DF2 relaxation of a slab in our DFT code (80 atoms): 67 s on 16 vCPUs (Intel Xeon).", "rev-vdW-DF2 single point on a slab in our DFT code, with a search for lower electronic states, 3 runs (80 to 97 atoms): 36 to 509 s each on 16 vCPUs (AMD EPYC).", "r²SCAN+rVV10 single point on a slab in our DFT code, with a search for lower electronic states, 2 runs (80 to 97 atoms): 157 to 217 s each on 16 vCPUs (AMD EPYC).", "optB88-vdW single point on a slab in our DFT code, with a search for lower electronic states, 2 runs (80 to 97 atoms): 106 to 129 s each on 16 vCPUs (Intel Xeon).", "RPBE single point on a slab in our DFT code, with a search for lower electronic states, 2 runs (80 to 97 atoms): 58 to 153 s each on 16 vCPUs (AMD EPYC, Intel Xeon).", "searches for saddles and their ends with a learned potential, and not DFT (97 atoms): 28 s on one shared H100.", "rev-vdW-DF2 force constants of an adsorbate by finite differences in our DFT code, 3 runs (97 atoms): 792 to 1,251 s each on 16 vCPUs (AMD EPYC, Intel Xeon)."]}